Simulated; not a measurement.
{"formula": "BaNiSn", "space_group": "P2_1/c", "property": "band gap", "method": {"name": "HSE06, without phonons or spin–orbit coupling", "program": "dft", "known_error": "In our tests HSE06 closed several narrow gaps, of up to 0.3 eV, and an optical one of 0.75 eV. A zero can also be false where the real crystal has a lower symmetry."}, "structure": {"cell": {"a": 6.829, "b": 6.891, "c": 8.317, "beta": 122.3}, "sites": [["Ba", "4e", 0.1986, 0.1477, 0.4063], ["Ni", "4e", 0.3974, 0.599, 0.3444], ["Sn", "4e", 0.2952, 0.6484, 0.5923]], "relaxed_in": "r²SCAN", "starting_structure": "a calculated one from the Alexandria database"}, "values": {"band_gap_eV": 0.0, "band_gap_with_spin_orbit_eV": null}, "ground_state": {"method": "r²SCAN", "program": "dft", "energy_above_hull_meV_per_atom": 65, "band_gap_eV": 0.0, "band_gap_with_spin_orbit_eV": 0.0, "magnetic_order": "none"}, "notes_on_the_results": {"notes": ["HSE06 with spin–orbit coupling wasn't run, since so plain a metal would have no gap with it either."]}, "run_times": {"this_property": ["HSE06 single point with band energies (12 atoms, 48 k-points, bands at 9 k-points): 40 s on 16 vCPUs (AMD EPYC)."]}}